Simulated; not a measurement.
{"formula": "Ba3AlO4F", "space_group": "Pnma", "property": "surface energy and band edges", "of": {"face": "(0 1 1)", "termination": "F, with Ba at 0.20 Å beneath it as cut"}, "method": {"name": "r²SCAN on a slab, with HSE06 for the band edges that are marked so", "program": "dft", "known_error": "In our tests on ten faces, ionisation energies were on average 0.4 eV off in HSE06 and 0.8 in r²SCAN, and up to 1.1 and 1.7 too low (MgO), and seven faces' affinities 0.3 and 0.4 eV off on average, and up to 0.9 and 1.2; the surface energy is untested."}, "notes": ["The band edges are the crystal's own, and leave out the face's states in the gap.", "The cut breaks 17.6 Ba–O (2.68 to 3.20 Å) and 7.0 Ba–F (2.89 to 3.01 Å) bonds per nm², for the two new faces together.", "The slab is bare and stoichiometric. A learned potential (PET-OMat) chose its cut and starting positions, from which r²SCAN relaxed it, with its middle held. A reconstruction may have been missed.", "The remaining notes are on the crystal's structure and ground state.", "The gap in r²SCAN is typically 20 to 30% too narrow, by our tests."], "structure": {"cell": {"a": 10.441, "b": 8.136, "c": 7.259}, "sites": [["Ba", "4c", 0.035, 0.25, 0.0993], ["Ba", "8d", 0.1673, 0.0249, 0.6001], ["Al", "4c", 0.3976, 0.25, 0.8104], ["O", "4c", 0.2324, 0.25, 0.8704], ["O", "4c", 0.4898, 0.25, 0.0153], ["O", "8d", 0.0717, 0.5655, 0.1936], ["F", "4c", 0.2716, 0.25, 0.3372]], "relaxed_in": "r²SCAN", "starting_structure": "a guess, made by putting other elements into another crystal's structure, and relaxing or resizing it with learned potentials", "slab": {"atoms": 108, "thickness_A": 16.2, "surface_cell": {"a": 10.44, "b": 10.9, "gamma": 90.0}}}, "values": {"surface_energy_J_per_m2": 0.62, "ionisation_energy_eV": 3.71, "electron_affinity_eV": -1.07, "ionisation_energy_hse06_eV": 4.37, "electron_affinity_hse06_eV": -1.38, "filled_surface_states_above_valence_top_eV": 0.19, "tensile_surface_stress_averaged_over_directions_N_per_m": 0.4, "outer_atoms_move_out_from_slab_middle_A": {"F": -0.18}}, "ground_state": {"method": "r²SCAN", "program": "dft", "energy_above_hull_meV_per_atom": 0, "magnetic_order": "none"}, "notes_on_the_results": {"notes": ["The slab's lowest empty level lies 1.4 eV below the crystal's conduction band. It isn't counted as a state of the face, since it is bound by under 0.7 eV, if at all, and so probably spreads into the vacuum."]}, "run_times": {"this_property": ["The learned potential PET-OMat, first guess at the structure, which DFT may not use (36 atoms): 7 s on 4 vCPUs (AMD EPYC).", "The learned potential PET-OMat, screening and relaxations of candidate slabs, 3 runs (at most 128 atoms): from 96 s (1 face) to 9.1 min (12 faces) on 16 vCPUs (AMD EPYC), summing to 13 min.", "r²SCAN relaxation in a fixed cell, 8 runs (cell with vacuum): from 18 s (36 atoms, 6 k-points, 6 steps) to 59 s (108 atoms, 4 k-points, 6 steps) on 16 vCPUs (AMD EPYC), summing to 5.0 min.", "r²SCAN single point, 9 runs (cell with vacuum): from 13 s (36 atoms, 9 k-points) to 39 s (108 atoms, 4 k-points) on 16 vCPUs (AMD EPYC), summing to 3.7 min.", "r²SCAN single point, 6 runs (36 atoms): from 24 s (18 k-points) to 53 s (9 k-points, cell with vacuum) on 4 vCPUs (AMD EPYC), summing to 3.2 min.", "r²SCAN single point with band energies, 4 runs (cell with vacuum): from 47 s (72 atoms, 9 k-points, bands at 16 k-points) to 1.7 min (108 atoms, 4 k-points, bands at 12 k-points) on 16 vCPUs (AMD EPYC), summing to 5.0 min.", "r²SCAN single point with band energies, 2 runs (36 atoms, bands at 1 k-point): 19 s (12 k-points) and 23 s (18 k-points) on 4 vCPUs (AMD EPYC).", "HSE06 single point with band energies (36 atoms, 12 k-points, bands at 3 k-points): 33 s on 16 vCPUs (AMD EPYC).", "HSE06 single point, 4 runs (4 k-points, cell with vacuum): from 33 s (36 atoms) to 2.3 min (72 atoms) on 16 vCPUs (AMD EPYC), summing to 4.7 min.", "Together these used 8.7 vCPU-hours.", "These runs were for 4 cuts of its faces together."]}}